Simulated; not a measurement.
{"formula": "Yb3PbO", "space_group": "Pm-3m", "property": "electric field gradients and quadrupole couplings", "method": {"name": "r²SCAN", "program": "dft", "known_error": "In our tests on 74 crystals, 83 quadrupole couplings of various elements lay typically 10% from the measured ones, and within 25% four times in five, though small ones can be far off."}, "notes": ["The gradients are for atoms at rest. Vzz is the tensor's principal value of largest size, in 10²¹ V/m², and η its asymmetry.", "Nothing at Yb counts as a value, since the f shell may be partly filled, and this calculation can't be relied on for which of its orbitals are filled.", "Vzz at other sites: Pb 0 by symmetry, O 0 by symmetry.", "Spin–orbit coupling is left out, which can move the gradients at and beside Yb and Pb. In our tests it moved some heavy elements' by next to nothing, and Bi's in Bi₂Se₃ by over half.", "The remaining notes are on the crystal's structure and ground state.", "r²SCAN binds trivalent Yb too weakly, by about 0.6 eV for each Yb atom beyond its usual error, and divalent YbCl₂ by 0.4, in our tests against measurement."], "caution": "Some of these results are doubtful; see the notes after them.", "structure": {"cell": {"a": 4.789}, "sites": [["Yb", "3c", 0, 0.5, 0.5], ["Pb", "1a", 0, 0, 0], ["O", "1b", 0.5, 0.5, 0.5]], "relaxed_in": "r²SCAN", "starting_structure": "a measured one from the Crystallography Open Database"}, "values": {"sites": null}, "ground_state": {"method": "r²SCAN", "program": "dft", "energy_above_hull_meV_per_atom": 0, "magnetic_order": "none"}, "notes_on_the_results": {"notes": ["At Yb, Vzz = −18.5 along ⟨100⟩ (towards a neighbouring O) and η = 0.", "At another element's site that isn't called unsure, a coarser mesh of k-points may change the gradient by up to a quarter, or by 0.04 × 10²¹ V/m² where it is small.", "The remaining notes are on the crystal's structure and ground state.", "r²SCAN puts ytterbium's filled 4f states too high, which often closes a gap. In that functional the crystal's electrons nearly fill whole bands, so the real one may well be a semiconductor.", "Spin–orbit coupling takes the ground state's density of states at the Fermi level from 0.29 to 7.77 per eV per atom. So large a change may come from a sharp peak, and is then unreliable."]}, "run_times": {"this_property": ["r²SCAN single point with electric field gradients, 2 runs (5 atoms): 18 s (13×13×13 k-mesh) and 26 s (3,456 k-points) on 4 vCPUs (AMD EPYC)."]}}